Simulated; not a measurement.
{"formula": "GaAl2CrS6", "space_group": "C2/c", "property": "relaxed structure and formation energy", "method": {"name": "r²SCAN", "program": "dft", "known_error": "On compounds other than oxides and halides in our tests, it missed measured formation enthalpies by 0.06 eV per atom and volumes by 1.6% on average. Its competing phases and elements may have used any of our builds. Put on one zero, their energies agreed within 0.13 meV per atom in nine of ten, but about one magnetic run in fifty ended in another state."}, "notes": ["A learned potential took the relaxation's first steps, and DFT finished it. No distortion of lower symmetry was looked for, except any that an order of spins or orbitals brings, so the crystal may be unstable against one.", "The hull is built from a list of measured and predicted phases of these elements, in the same method. Most of those were relaxed by a learned potential and then loosely by DFT, which in a few left the potential's cell as it was.", "In our tests the cohesive energies of 22 transition metals missed by 0.4 eV per atom on average, and a compound carries its elements' errors in proportion.", "A label such as S1 counts that element's sites, in the structure's order.", "Our list of phases has no other structure of this formula, so none was compared.", "r²SCAN can choose the wrong magnetic order, or give one to a crystal that really has none."], "caution": "Some of these results are doubtful; see the notes after them.", "structure": {"cell": {"a": 11.689, "b": 10.721, "c": 6.199, "beta": 100.99}, "sites": [["Ga", "4e", 0, 0.2355, 0.25], ["Al", "8f", 0.1871, 0.0927, 0.7997], ["Cr", "4e", 0, 0.5885, 0.25], ["S", "8f", 0.1106, 0.4149, 0.1216], ["S", "8f", 0.1201, 0.2632, 0.6064], ["S", "8f", 0.1309, 0.0853, 0.124]], "relaxed_in": "r²SCAN", "before_relaxation": {"source": "a calculated one from the Alexandria database", "space_group": "C2/c", "cell": {"a": 11.745, "b": 10.776, "c": 6.232, "beta": 101.16}, "sites": [["Ga", "4e", 0, 0.2356, 0.25], ["Al", "8f", 0.1876, 0.093, 0.799], ["Cr", "4e", 0, 0.5886, 0.25], ["S", "8f", 0.1094, 0.4159, 0.1206], ["S", "8f", 0.1209, 0.265, 0.6077], ["S", "8f", 0.1319, 0.0852, 0.1233]]}}, "values": {"formation_energy_eV_per_atom": -1.018, "energy_above_hull_meV_per_atom": 82, "cohesive_energy_eV_per_atom": 4.14, "band_gap_eV": 1.45, "gap_is_direct": false, "least_direct_gap_eV": 1.56, "density_g_per_cm3": 3.21, "volume_Å3_per_atom": 19.07, "magnetic_order": "ferromagnetic", "kind_of_order_is_decided_in_this_method": false, "net_moment_μB_per_formula_unit": 3.0, "dimensions_of_bonding": 3, "is_polar": false, "nearest_neighbours_Å": {"Al–S": 2.23, "Cr–S": 2.4, "Ga–S": 2.4}, "neighbours": {"Ga": "6 S (2 at 2.40, 2 at 2.45 and 2 at 2.53 Å) [GaS₆ octahedron, angles 81 to 98°]", "Al": "4 S (2 at 2.23, 1 at 2.24 and 1 at 2.32 Å) [AlS₄ tetrahedron, angles 105 to 113°]", "Cr": "6 S (2 at 2.40, 2 at 2.42 and 2 at 2.48 Å) [CrS₆ octahedron, angles 83 to 97°]", "S1": "1 Al at 2.32 Å, 2 Cr at 2.42 and 2.48 Å and 1 Ga at 2.53 Å", "S2": "1 Al at 2.24 Å, 1 Ga at 2.40 Å and 1 Cr at 2.40 Å", "S3": "2 Al at 2.23 Å and 1 Ga at 2.45 Å"}, "shortest_distances_of_other_pairs_Å": {"Ga–Cr": 3.63, "Cr–Cr": 3.63, "Al–Al": 3.68, "Ga–Al": 3.99}, "lowest_mixture_of_other_formulas": [{"formula": "AlCrS3", "space_group": "Pnma", "share_of_atoms": 0.5, "formation_energy_eV_per_atom": -1.166, "structure_is_by_analogy": true}, {"formula": "GaAlS3", "space_group": "Pnma", "share_of_atoms": 0.5, "formation_energy_eV_per_atom": -1.036, "structure_is_by_analogy": true}], "energy_above_that_mixture_meV_per_atom": 82}, "notes_on_the_results": {"notes": ["Another state ties with parallel spins, which are shown by convention.", "Through its 6 S, Ga shares edges with 3 Cr, and corners with 8 Al. Through its 4 S, Al shares corners with 4 Ga, 2 Al (Al–S–Al 111°) and 3 Cr. Through its 6 S, Cr shares edges with 3 Ga and 2 Cr, and corners with 6 Al.", "The formation energy is relative to α-Ga, fcc Al, antiferromagnetic bcc Cr and orthorhombic S₈.", "The magnetic order is undecided, since the lowest states are too close to rank with confidence.", "The band gap runs from the top of the valence bands at the zone-boundary point k = (1, 0, 0) in the majority spin to the bottom of the conduction bands at a point near k = (0.67, 0, −0.33) in the other. The least direct gap within one spin lies at a point near k = (0.78, 0, −0.31). Here k is in the reciprocal axes of the conventional cell.", "Without a U, the gap in r²SCAN of a compound with moments on an open d shell can be several times too narrow."]}, "run_times": {"relaxation_and_ground_state": ["The learned potential PET-OMat, first guess at the structure, which DFT may not use (20 atoms): 11 s on 4 vCPUs (AMD EPYC).", "r²SCAN single point, 7 runs (20 atoms): from 10 s (24 k-points, light settings) to 23 s (30 k-points, spin-polarised) on 4 vCPUs (AMD EPYC), summing to 2.0 min.", "r²SCAN single point, 11 runs (spin-polarised): from 7 s (40 atoms, 12 k-points, light settings) to 45 s (40 atoms, 64 k-points) on 16 vCPUs (AMD EPYC), summing to 3.0 min.", "r²SCAN relaxation, 2 runs (spin-polarised): 14 s (20 atoms, 30 k-points, 6 steps) and 27 s (40 atoms, 18 k-points, 5 steps) on 16 vCPUs (AMD EPYC).", "r²SCAN single point with band energies, 4 runs (20 atoms, 128 k-points, spin-polarised): from 21 s (bands at 15 k-points) to 34 s (bands at 58 k-points) on 16 vCPUs (AMD EPYC), summing to 1.8 min.", "Together these used 98 vCPU-minutes."]}}